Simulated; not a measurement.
{"formula": "LaSF", "space_group": "P4/nmm", "property": "Seebeck coefficient against doping and temperature", "of": {"carriers": "electrons"}, "method": {"name": "Boltzmann equation at a constant relaxation time, on HSE06's bands with spin–orbit coupling, as our own script fitted them to its levels and r²SCAN's", "program": "The DFT code and BoltzTraP2 26.3.1"}, "notes": ["BoltzTraP2 interpolated the bands from 147 k-points that symmetry leaves distinct, and misses further points near the edges by about 1 meV.", "Each mass is that of one parabolic band with as many electrons and the same conductivity or Seebeck coefficient.", "The values without an axis are for grains of all orientations side by side.", "While one sign of carrier conducts, the coefficient depends on how the relaxation time changes with energy, and not on its length. The second set of values has scattering in proportion to the density of states, which in doped crystals missed measurements by more, nearly always falling short, and sometimes had the wrong sign.", "The highest power factor is sought among the dopings of 10¹⁷ to 10²¹ per cm³ that give the coefficient the carriers' own sign, and leave the Fermi level within 0.5 eV of the gap.", "Doping only moves the Fermi level in the static crystal's bands, which is crude at 10²¹ per cm³. Phonon drag and polarons are left out, and whether the crystal can be so doped or so heated isn't calculated.", "The remaining notes are on the crystal's structure and ground state.", "The gap in r²SCAN is typically 20 to 30% too narrow, by our tests."], "caution": "Some of these results are doubtful; see the notes after them.", "values": {"net_doping_per_cm3": [1e+18, 1e+19, 1e+20, 1e+21], "seebeck_coefficient_microvolt_per_K": {"300 K": [-395, -205, -64, null], "600 K": [-485, -290, -117, null], "900 K": [-538, -341, -158, null]}, "seebeck_coefficient_with_scattering_by_density_of_states_microvolt_per_K": {"300 K": [-346, -163, -43, null], "600 K": [-438, -244, -84, null], "900 K": [-490, -294, -118, null]}, "seebeck_coefficient_by_axis_microvolt_per_K": {"a": {"300 K": [-395, -205, -64, null], "600 K": [-485, -290, -117, null], "900 K": [-538, -341, -158, null]}, "c": {"300 K": [-395, -205, -64, null], "600 K": [-485, -290, -117, null], "900 K": [-537, -341, -157, null]}}, "conductivity_over_relaxation_time_1e18_per_ohm_m_s": {"300 K": [0.066, 0.66, 6.4, null], "600 K": [0.065, 0.65, 6.4, null], "900 K": [0.064, 0.64, 6.3, null]}, "conductivity_over_relaxation_time_by_axis_1e18_per_ohm_m_s": {"a": {"300 K": [0.085, 0.84, 8.2, null], "600 K": [0.083, 0.83, 8.1, null], "900 K": [0.082, 0.81, 8.0, null]}, "c": {"300 K": [0.03, 0.3, 2.9, null], "600 K": [0.03, 0.3, 2.9, null], "900 K": [0.029, 0.29, 2.9, null]}}, "fermi_level_above_the_conduction_band_bottom_eV": {"300 K": [-0.05, 0.02, 0.16, null], "600 K": [-0.16, -0.04, 0.15, null], "900 K": [-0.29, -0.11, 0.13, null]}, "conductivity_mass_in_electron_masses": {"300 K": [0.42, 0.43, 0.44, null], "600 K": [0.43, 0.43, 0.44, null], "900 K": [0.44, 0.44, 0.45, null]}, "seebeck_mass_in_electron_masses": {"300 K": [0.46, 0.46, 0.47, null], "600 K": [0.47, 0.47, 0.47, null], "900 K": [0.47, 0.47, 0.47, null]}, "highest_power_factor_over_relaxation_time_1e10_W_per_m_K2_s": {"300 K": 3.2, "600 K": 8.8, "900 K": 16}, "doping_at_that_power_factor_per_cm3": {"300 K": 3e+19, "600 K": 8e+19, "900 K": 1e+20}, "seebeck_coefficient_at_that_power_factor_microvolt_per_K": {"300 K": -128, "600 K": -132, "900 K": -134}, "gap_of_these_bands_eV": 2.35}, "structure": {"origin_choice": 2, "cell": {"a": 4.055, "c": 6.972}, "sites": [["La", "2c", 0.25, 0.25, 0.2299], ["S", "2c", 0.25, 0.25, 0.6517], ["F", "2a", 0.75, 0.25, 0]], "relaxed_in": "r²SCAN", "starting_structure": "a measured one from the Crystallography Open Database"}, "ground_state": {"method": "r²SCAN", "program": "dft", "energy_above_hull_meV_per_atom": 0, "magnetic_order": "none"}, "notes_on_the_results": {"notes": ["The bands are r²SCAN's, corrected by a fit to HSE06's own levels at 77 k-points. Near the edges the fit misses a point that is left out of it by about 11 meV, on average.", "The bands have a gap of 2.35 eV, against a gap of 1.84 eV in r²SCAN with spin–orbit coupling. HSE06 places f bands only roughly, so these results would be unreliable if the narrow f bands of La lay near a band edge, which this calculation doesn't tell.", "Within 0.3 eV of their bottom, the conduction bands have minima at Γ (one valley).", "A null Seebeck coefficient at one doping is where the Fermi level would lie over 0.5 eV beyond the gap, which wasn't calculated.", "The remaining notes are on the crystal's structure and ground state.", "Learned potentials relaxed some other structures of this formula and put them higher, and DFT didn't calculate them, so one may still be lower."], "on_the_method": {"known_error": "In our only tests with gaps over 1 eV in r²SCAN, on three oxides and TiCoSb, whose gaps reach 2.2 eV, it fell short of all 14 measured coefficients, typically by a third."}}, "run_times": {"this_property": ["r²SCAN+SOC single point with band energies, 2 runs (6 atoms, 72 k-points): 9 s (bands at 50 k-points) and 10 s (bands at 69 k-points) on 16 vCPUs (AMD EPYC).", "r²SCAN+SOC single point with band energies, 4 runs (6 atoms, 72 k-points): from 11 s (bands at 5 k-points) to 17 s (bands at 33 k-points) on 4 vCPUs (AMD EPYC), summing to 53 s.", "Gaussian-process model of a hybrid's correction to the bands, 4 runs: 1 to 2 s each on 4 vCPUs (AMD EPYC), summing to 6 s.", "HSE06+SOC single point with band energies, 3 runs (6 atoms, 75 k-points, light settings): from 47 s (bands at 20 k-points) to 65 s (bands at 25 k-points) on 16 vCPUs (AMD EPYC), summing to 2.9 min.", "BoltzTraP2, band interpolation and Boltzmann transport (6 atoms, 6 bands, 147 irreducible k-points): 4 s on 4 vCPUs (AMD EPYC).", "BoltzTraP2, band interpolation and search for valleys (6 atoms, 6 bands, 147 irreducible k-points): 3 s on 4 vCPUs (AMD EPYC).", "Together these used 56 vCPU-minutes."]}}